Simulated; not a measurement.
{"formula": "W2Be17", "space_group": "R-3m", "property": "electric field gradients and quadrupole couplings", "method": {"name": "r²SCAN", "program": "dft", "known_error": "In our tests on 74 crystals, 83 quadrupole couplings of various elements lay typically 10% from the measured ones, and within 25% four times in five, though small ones can be far off."}, "notes": ["The gradients are for atoms at rest. Vzz is the tensor's principal value of largest size. A coupling is the size of eQVzz/h, for the isotope's tabulated quadrupole moment Q (Stone, IAEA, INDC(NDS)-0833, 2021). A site's number counts its element's sites in the structure's order.", "Spin–orbit coupling is left out, which can move the gradients at and beside W. In our tests it moved some heavy elements' by next to nothing, and Bi's in Bi₂Se₃ by over half.", "We haven't compared a gradient at W with measurement, so the known error doesn't cover it."], "caution": "Some of these results are doubtful; see the notes after them.", "structure": {"cell": {"a": 7.272, "c": 10.536}, "sites": [["W", "6c", 0, 0, 0.3405], ["Be", "6c", 0, 0, 0.1006], ["Be", "9d", 0.5, 0, 0.5], ["Be", "18f", 0.3013, 0, 0], ["Be", "18h", 0.163, 0.837, 0.487]], "relaxed_in": "r²SCAN", "starting_structure": "a calculated one from the Alexandria database"}, "values": {"sites": {"W": {"Vzz_1e21_V_per_m2": 13.0, "asymmetry": 0.0}, "Be1": {"Vzz_1e21_V_per_m2": -0.2, "asymmetry": 0.0, "Vzz_axis": "along c (towards a neighbouring Be)", "isotope": "9Be", "quadrupole_coupling_size_MHz": 0.25, "highest_NQR_line_MHz": 0.125}, "Be2": {"Vzz_1e21_V_per_m2": 0.17, "asymmetry": 0.26, "Vzz_axis": "at 89° to its shortest bond (to Be)", "isotope": "9Be", "quadrupole_coupling_size_MHz": 0.218, "highest_NQR_line_MHz": 0.11}, "Be3": {"Vzz_1e21_V_per_m2": 0.23, "asymmetry": 0.91, "Vzz_axis": "at right angles to c", "isotope": "9Be", "quadrupole_coupling_size_MHz": 0.299, "highest_NQR_line_MHz": 0.169}, "Be4": {"Vzz_1e21_V_per_m2": 0.11, "asymmetry": 0.09, "Vzz_axis": "at 77° to its shortest bond (to Be)", "isotope": "9Be", "quadrupole_coupling_size_MHz": 0.145, "highest_NQR_line_MHz": 0.073}}}, "ground_state": {"method": "r²SCAN", "program": "dft", "energy_above_hull_meV_per_atom": 26, "magnetic_order": "none"}, "notes_on_the_results": {"notes": ["At W, a coarser mesh of k-points may change the gradient by up to a quarter, or by 0.04 × 10²¹ V/m² where it is small.", "Where the asymmetry is near 1, Vzz's sign and axis say little."]}, "run_times": {"this_property": ["r²SCAN single point with electric field gradients, 2 runs (19 atoms): 4 s (9×9×9 k-mesh) and 9 s (1,372 k-points) on 16 vCPUs."]}}